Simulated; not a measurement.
{"formula": "C17H12BrF5N2", "space_group": "P1", "property": "band gap", "method": {"name": "HSE06, without phonons or spin–orbit coupling, but for the values that name the coupling", "program": "dft", "known_error": "In our tests on crystals of molecules or rare-gas atoms, HSE06's gap was 2 to 4.6 eV narrower than our G₀W₀'s and 3.8 narrower than one measured band gap, though 0.3 above one edge of absorption."}, "notes": ["The change that spin–orbit coupling makes to the gap is from HSE06 made self-consistent with it.", "Coordinates of k are in the reciprocal axes of the conventional cell."], "structure": {"cell": {"a": 6.122, "b": 7.125, "c": 8.801, "alpha": 87.07, "beta": 88.05, "gamma": 86.7}, "sites": [["C", "1a", 0, 0, 0], ["C", "1a", 0.0129, 0.4997, 0.8679], ["C", "1a", 0.0558, 0.9691, 0.8493], ["C", "1a", 0.4436, 0.8044, 0.4485], ["C", "1a", 0.4574, 0.9714, 0.3684], ["C", "1a", 0.5894, 0.5803, 0.7723], ["C", "1a", 0.6349, 0.5914, 0.925], ["C", "1a", 0.6463, 0.1205, 0.9306], ["C", "1a", 0.7008, 0.5197, 0.501], ["C", "1a", 0.6979, 0.0913, 0.7789], ["C", "1a", 0.7545, 0.533, 0.6658], ["C", "1a", 0.7474, 0.1277, 0.2058], ["C", "1a", 0.7728, 0.8077, 0.3388], ["C", "1a", 0.7965, 0.0788, 0.0441], ["C", "1a", 0.8473, 0.55, 0.9727], ["C", "1a", 0.9043, 0.0161, 0.7385], ["C", "1a", 0.9677, 0.493, 0.7143], ["H", "1a", 0.0952, 0.4522, 0.6312], ["H", "1a", 0.1762, 0.4638, 0.908], ["H", "1a", 0.3101, 0.7465, 0.5142], ["H", "1a", 0.3434, 0.0922, 0.3529], ["H", "1a", 0.4227, 0.606, 0.736], ["H", "1a", 0.5042, 0.6256, 1.0073], ["H", "1a", 0.5602, 0.4348, 0.4877], ["H", "1a", 0.6204, 0.2416, 0.2101], ["H", "1a", 0.8417, 0.4615, 0.4361], ["H", "1a", 0.8869, 0.5518, 0.0918], ["H", "1a", 0.8951, 0.1738, 0.2558], ["H", "1a", 0.9385, 0.7633, 0.3046], ["N", "1a", 0.641, 0.7053, 0.4288], ["N", "1a", 0.6635, 0.9704, 0.3009], ["Br", "1a", 0.2193, 0.4359, 0.2858], ["F", "1a", 0.1476, 0.9502, 0.1052], ["F", "1a", 0.2526, 0.894, 0.8104], ["F", "1a", 0.4477, 0.1951, 0.9662], ["F", "1a", 0.5538, 0.1387, 0.6717], ["F", "1a", 0.9577, 0.9907, 0.5925]], "relaxed_in": "r²SCAN+rVV10", "starting_structure": "a measured one from the Crystallography Open Database"}, "values": {"band_gap_eV": 4.54, "gap_type": "indirect", "valence_top_at": "zone-boundary point k = (0.5, 0.5, 0)", "conduction_bottom_at": "Γ", "least_direct_gap_eV": 4.59, "least_direct_gap_at": "Γ", "band_gap_with_spin_orbit_eV": 4.43, "valence_top_with_spin_orbit_at": "near k = (0.42, −0.42, 0)", "least_direct_gap_with_spin_orbit_eV": 4.47}, "ground_state": {"method": "r²SCAN+rVV10", "program": "dft", "energy_above_hull_meV_per_atom": 337, "band_gap_eV": 3.69, "magnetic_order": "none"}, "notes_on_the_results": {"notes": ["The remaining notes are on the crystal's structure and ground state.", "Its volume ends 7% smaller than in the measured structure from which it began. The calculation leaves out thermal and zero-point expansion."]}, "run_times": {"this_property": ["HSE06 single point with band energies, 2 runs (37 atoms, bands at 9 k-points): 43 s (18 k-points) and 61 s (12 k-points) on 16 vCPUs (Intel Xeon).", "r²SCAN+SOC single point with band energies (37 atoms, 18 k-points, with a search for the band edges over many further k-points): 39 s on 16 vCPUs (Intel Xeon).", "HSE06+SOC single point with band energies (37 atoms, 12 k-points, bands at 3 k-points): 4.6 min on 16 vCPUs (Intel Xeon).", "r²SCAN single point, 2 runs (37 atoms): 12 s (24 k-points) and 30 s (108 k-points) on 16 vCPUs (Intel Xeon).", "r²SCAN single point with band energies, 3 runs (37 atoms, 24 k-points): from 17 s (bands at 30 k-points) to 27 s (bands at 60 k-points) on 16 vCPUs, summing to 62 s.", "Together these used 2.3 vCPU-hours."]}}